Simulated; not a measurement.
{"formula": "SrPtSi", "space_group": "P2_13", "property": "phonon-limited electrical resistivity", "method": {"name": "Harmonic phonons and their coupling to the electrons by linear response in PBEsol, with spin–orbit coupling, and then the Boltzmann equation, whose result our own script scales to the converged plasma energy", "program": "dft", "known_error": "In our tests on 16 heavy metals it gave 0.6 to 1.3 times the measured resistivities, and typically 0.85 times."}, "notes": ["The mesh of phonons stands for a supercell 11 Å wide. The electrons' smearing of 0.4 eV, with which the phonons were calculated, can hide a weak charge-density wave. For the sums over the Fermi surface, the phonons and their coupling were interpolated onto a much denser mesh.", "The wire is a square one along an edge of the cubic cell, whose walls scatter every electron diffusely. Wires in other directions may differ: in our two tests on cubic metals, they gave up to 7% more in NiAl, and about twice as much in ReO₃.", "In our tests on 19 superconductors, which were without spin–orbit coupling, λ in PBEsol missed the value inferred from experiment by a factor of 1.4 on average.", "It's in PBEsol since we don't run r²SCAN's linear response with spin–orbit coupling."], "caution": "Some of these results are doubtful; see the notes after them.", "values": {"resistivity_300K_microohm_cm": 29, "resistivity_rise_300K_percent_per_K": 0.37, "resistivity_77K_microohm_cm": 4.7, "resistivity_of_8nm_wire_along_best_of_three_axes_300K_microohm_cm": 63, "current_weighted_mean_free_path_300K_nm": 15, "drude_lifetime_300K_fs": 27, "electronic_thermal_conductivity_by_wiedemann_franz_300K_W_per_m_K": 25, "plasma_energy_eV": 2.5, "root_mean_square_fermi_speed_1e6_m_per_s": 0.54, "states_of_both_spins_at_fermi_level_per_eV_per_atom": 0.19, "electron_phonon_coupling_lambda": 0.17, "transport_electron_phonon_coupling": 0.16, "phonon_energy_below_which_half_of_the_transport_coupling_lies_meV": 13, "phonon_energy_below_which_half_of_the_resistivity_at_77K_lies_meV": 9.0}, "structure": {"cell": {"a": 6.51}, "sites": [["Sr", "4a", 0.1184, 0.1184, 0.1184], ["Pt", "4a", 0.8385, 0.8385, 0.8385], ["Si", "4a", 0.409, 0.409, 0.409]], "relaxed_in": "r²SCAN", "starting_structure": "a calculated one from the Materials Project"}, "ground_state": {"method": "r²SCAN", "program": "dft", "energy_above_hull_meV_per_atom": 0, "magnetic_order": "none"}, "notes_on_the_results": {"notes": ["The values aren't for the structure given, but for the one to which it relaxes again in PBEsol without spin–orbit coupling, where its volume is 1.9% smaller.", "In μΩ cm, the resistivity is 1207 times the transport coupling, λ_tr, over the square of the plasma energy in eV, times 0.94 for how fully 300 K excites the phonons, and times 1.00 for the rest: the current favours the states that scatter least, and the bands change within kT of the Fermi level. The rise with temperature and the value at 77 K are by Ziman's formula, which at 77 K lay 10 to 80% above the full Boltzmann equation in our tests.", "The mean free path isn't scaled to the converged plasma energy, and its convergence with the mesh for the Fermi surface wasn't checked. With an eighth of the points on the mesh for the Fermi surface, the resistivity comes out within 1%, and the wire's differs by under 1%. The full mesh's density of states is within 3% of the converged one. The phonons' own mesh wasn't refined. At q = (0.5, 0, 0) and q = (0.5, 0.5, 0.5) in the reciprocal axes of the cell that is given, where a distortion would double the primitive cell, the phonons are merely interpolated, so an instability there could be missed."]}, "run_times": {"this_property": ["PBEsol single point, 2 runs (12 atoms): 5 s (32 k-points) and 15 s (432 k-points) on 4 vCPUs (AMD EPYC).", "PBEsol relaxation (12 atoms, 128 k-points, 5 steps): 14 s on 4 vCPUs (AMD EPYC).", "PBEsol+SOC DFPT electron–phonon coupling with its ground state, Boltzmann resistivity and Eliashberg equations (12 atoms, 108 k-points, 4-point q-mesh, 2,048-point fine k- and q-mesh): 37 min on 60 vCPUs (AMD EPYC).", "Together these used 37 vCPU-hours."]}}